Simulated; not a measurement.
{"material": "amorphous SiO₂/largely crystalline HfO₂ with an oxide layer of 50% P and 50% Tc", "family": "dipole layers between amorphous silica and largely crystalline hafnia", "design": {"dopant": "P", "codopant": "Tc", "share": 50}, "added_cations_1e14_per_cm2": {"P": 3.63, "Tc": 3.63}, "method": "Learned potentials made this structure. NEP89 quenched the two films, and PET-MAD relaxed them, and then, with every mass set to 25 u, melted the middle of the stack at 5000 K, held it at 3200 K for 4.5 ps, cooled it to 1400 K in 9 ps and then to 100 K, and relaxed it. r²SCAN at 500 eV (PAW, Γ point, dipole correction) then relaxed it for up to 12 steps, towards 0.12 eV/Å. Atoms tagged 0 stayed where the potentials put them, and those tagged 2 moved as one body. The undoped stacks' and crystalline oxides' values were calculated beforehand in the DFT code, with the same PAW files. A threshold shift is the vacuum step of a blank, which is the same stack with a layer of HfO₂, less this stack's. In trials with P alone, no chain of bonds joined the silica to the hafnia in 3 of 16 cells. The shift of such a cell is that of two separate faces with the oxide between them, and not of a bonded gate stack. In trials with Tc alone, no chain of bonds joined the silica to the hafnia in 8 of 11 cells. The shift of such a cell is that of two separate faces with the oxide between them, and not of a bonded gate stack.", "check_against_measurements": "This method missed its check: for six elements, differences between mean shifts were 0.32 V off, where 0.25 was allowed and predicting no change gives 0.44. That supports a large change's direction, and not its size. The other quantities are unchecked. No measured shift was compared for P. No measured shift was compared for Tc.", "limits": "There is no silicon channel, gate metal or fixed charge, and the layer was put at the interface by hand. The potentials have no explicit long-range electrostatics. PET-MAD's energies favour large dipoles more than r²SCAN's do, so it probably exaggerates differences between layers. The slab's free faces can set its gap. The melt's height is fixed by an assumed volume for each oxide, which the added thickness mostly repeats.", "note": "This is one small glass. Its step scatters from glass to glass by 0.6 to 1.2 V, depending on the layer, so only the mean of many is a prediction. A state's shares are as the DFT code divides it among the atoms, and another division would give other shares.", "zero_of_the_shifts": "The blank only adds HfO₂ to HfO₂, which should shift nothing, yet its vacuum step lies 0.26 ± 0.05 V from that of the stack with no layer, for an unknown cause. So the zero of these shifts is unsure by about that much, and those from the blank were mostly more negative than the measured ones.", "r2SCAN": {"vacuum_step_hafnia_less_silica_eV": -2.064, "slab_gap_eV": 1.5, "highest_filled_state_shares": {"O": 0.93, "Si": 0.0, "Hf": 0.02, "Tc": 0.0, "P": 0.05}, "lowest_empty_state_shares": {"O": 0.47, "Si": 0.01, "Hf": 0.02, "Tc": 0.51, "P": 0.0}, "threshold_shift_V": 0.384, "largest_force_left_eV_per_angstrom": 0.968, "dopants": {"P": {"effective_coordination_number": 3.82, "oxygen_bond_angstrom": 1.535, "share_of_its_oxygens_on_Si": 0.25, "share_of_its_oxygens_on_Hf": 0.44}, "Tc": {"effective_coordination_number": 3.84, "oxygen_bond_angstrom": 1.716, "share_of_its_oxygens_on_Si": 0.12, "share_of_its_oxygens_on_Hf": 0.24}}, "Si_O_Si_bridges": 45, "oxygens_on_one_Si": 6, "O_O_bonds": 0}, "structure_from_the_learned_potentials": {"cell_angstrom": [10.5, 10.5, 32.0], "elements": "O O Si O O Si O Si Si O O O Si O O O O O O O O O O Si O O O O O Si Si O Si Si O O O O Si O O O O Si Si O Si Si Si O O Si Si O Si O O O Si O O O Si O Si O O Si O O O Si O O Hf O O O Hf O Hf O O O O O O Hf O O Hf O O O O O Hf O Hf O Hf O Hf O Hf Hf O Hf Hf Hf O Hf O O Hf O O Hf O Hf O Hf O O O O O O O O Hf Hf O Hf O O O O Hf O Hf O O O O O O O Tc O O O O O O O O O P P Tc O O O Tc O O P O Tc O O O O P O", "tags": "10111001000001111011110001100110010111100010001010000010110100100001101012122121121112211211112112221122221222212121212211221221111211122221121211111111111111111111111111111111", "positions_angstrom": [[6.835, 9.825, 13.115], [4.267, 9.809, 9.043], [2.533, 1.656, 11.96], [0.828, 7.516, 15.427], [1.015, 2.088, 12.445], [1.011, 0.326, 6.996], [6.202, 9.382, 7.122], [7.891, 0.171, 12.193], [4.406, 6.244, 7.464], [1.91, 1.123, 5.894], [3.037, 5.492, 7.855], [6.726, 3.792, 5.435], [10.164, 8.204, 6.883], [1.195, 6.541, 10.184], [9.138, 0.954, 12.901], [2.931, 0.34, 12.819], [8.28, 3.609, 11.634], [7.624, 4.59, 7.853], [2.447, 9.2, 10.814], [6.056, 7.308, 13.977], [3.578, 2.868, 12.244], [2.644, 1.207, 10.379], [8.337, 10.475, 8.113], [10.288, 6.881, 9.424], [7.386, 8.302, 9.161], [1.757, 4.051, 9.576], [8.54, 9.607, 11.154], [5.408, 3.419, 7.716], [9.9, 5.67, 8.418], [2.952, 9.278, 12.377], [6.018, 8.437, 12.812], [10.489, 1.35, 7.701], [3.357, 1.663, 6.421], [2.083, 5.271, 10.616], [8.288, 2.269, 6.781], [2.0, 4.926, 12.244], [3.75, 5.233, 10.731], [3.048, 5.39, 16.491], [7.988, 8.17, 10.647], [9.252, 4.658, 5.931], [2.946, 2.609, 7.702], [0.332, 9.541, 6.27], [4.46, 8.726, 12.5], [2.288, 4.052, 8.03], [7.985, 3.82, 6.462], [8.599, 2.178, 9.417], [7.559, 2.596, 10.578], [4.647, 9.438, 7.502], [2.786, 10.263, 9.607], [0.233, 6.815, 6.248], [1.908, 10.267, 8.22], [6.268, 4.406, 8.706], [8.918, 1.454, 8.019], [4.84, 5.424, 6.098], [6.03, 5.695, 14.004], [10.433, 8.205, 8.497], [4.54, 7.641, 16.651], [6.375, 3.578, 10.067], [7.622, 9.087, 7.776], [7.509, 5.162, 13.468], [4.16, 0.255, 6.648], [5.475, 5.844, 8.673], [10.227, 2.052, 13.407], [4.175, 7.852, 7.254], [10.364, 5.351, 6.886], [8.543, 8.26, 6.723], [1.026, 4.237, 7.029], [3.624, 4.495, 12.213], [6.752, 7.702, 11.567], [4.233, 2.712, 5.504], [7.048, 1.258, 11.304], [5.255, 3.833, 6.12], [2.878, 4.023, 22.347], [6.739, 0.721, 26.505], [9.787, 7.661, 21.025], [6.742, 4.22, 26.515], [1.487, 0.719, 26.506], [9.563, 0.82, 19.383], [2.783, 9.461, 26.137], [8.295, 0.952, 22.51], [7.05, 2.537, 22.47], [9.509, 2.469, 24.746], [5.699, 0.644, 22.938], [3.72, 2.325, 17.094], [0.618, 9.131, 20.841], [9.18, 7.721, 26.558], [6.787, 5.967, 24.553], [4.469, 4.296, 21.1], [5.65, 4.266, 22.923], [6.784, 9.47, 24.548], [7.086, 6.061, 22.416], [0.612, 2.784, 20.651], [0.44, 5.907, 20.868], [5.686, 7.72, 22.816], [6.788, 2.477, 24.551], [2.93, 1.053, 22.098], [9.532, 4.329, 21.17], [1.535, 5.965, 24.553], [2.786, 2.464, 26.139], [6.739, 7.722, 26.507], [1.805, 5.95, 22.369], [8.455, 5.968, 20.858], [8.035, 9.467, 26.132], [4.255, 9.463, 24.746], [0.121, 0.718, 25.032], [8.036, 2.467, 26.136], [8.269, 7.948, 22.438], [8.036, 5.968, 26.138], [2.784, 5.962, 26.141], [0.121, 7.718, 25.032], [3.929, 7.715, 26.564], [4.596, 0.642, 21.099], [3.934, 4.213, 26.565], [2.9, 7.666, 22.644], [5.37, 7.715, 25.036], [0.374, 7.617, 22.875], [4.258, 5.965, 24.753], [4.452, 7.558, 21.187], [1.487, 7.714, 26.508], [0.124, 4.218, 25.036], [3.243, 5.996, 20.823], [1.818, 9.462, 22.317], [9.18, 0.715, 26.557], [9.507, 9.469, 24.74], [8.631, 6.982, 16.294], [3.928, 0.71, 26.559], [1.538, 2.474, 24.552], [5.755, 5.882, 20.962], [0.33, 4.18, 22.859], [3.843, 3.355, 19.419], [7.393, 9.758, 22.663], [5.375, 4.217, 25.04], [0.055, 1.763, 14.985], [1.544, 2.411, 22.524], [5.623, 2.48, 21.082], [4.26, 2.467, 24.752], [1.534, 9.466, 24.55], [9.183, 4.216, 26.559], [5.369, 0.715, 25.034], [8.706, 1.656, 16.963], [7.676, 1.759, 18.682], [1.491, 4.217, 26.514], [0.562, 0.674, 22.943], [9.508, 5.968, 24.749], [7.073, 2.699, 13.728], [9.939, 8.102, 13.364], [8.287, 8.63, 19.828], [5.079, 5.562, 18.336], [0.595, 1.625, 19.235], [1.889, 0.586, 19.344], [8.608, 9.895, 15.532], [0.61, 9.916, 14.76], [3.6, 9.382, 21.019], [5.826, 5.286, 15.565], [5.764, 8.2, 19.441], [1.986, 8.395, 13.369], [6.464, 10.015, 20.855], [4.488, 0.98, 19.148], [6.903, 9.185, 19.546], [4.438, 2.344, 18.366], [4.594, 5.972, 16.778], [8.275, 2.968, 20.234], [0.017, 5.13, 16.874], [8.194, 4.216, 22.664], [10.23, 6.773, 16.744], [0.689, 2.564, 17.859], [9.167, 7.072, 10.561], [8.001, 3.694, 13.189], [10.432, 7.448, 18.298], [9.766, 0.472, 16.03], [9.506, 3.542, 13.639], [7.023, 10.324, 18.514], [6.0, 2.672, 18.219], [4.777, 5.064, 13.183], [0.601, 8.52, 14.149], [0.159, 10.32, 17.294]]}, "structure_after_r2SCAN": {"cell_angstrom": [10.5, 10.5, 32.0], "elements": "O O Si O O Si O Si Si O O O Si O O O O O O O O O O Si O O O O O Si Si O Si Si O O O O Si O O O O Si Si O Si Si Si O O Si Si O Si O O O Si O O O Si O Si O O Si O O O Si O O Hf O O O Hf O Hf O O O O O O Hf O O Hf O O O O O Hf O Hf O Hf O Hf O Hf Hf O Hf Hf Hf O Hf O O Hf O O Hf O Hf O Hf O O O O O O O O Hf Hf O Hf O O O O Hf O Hf O O O O O O O Tc O O O O O O O O O P P Tc O O O Tc O O P O Tc O O O O P O", "tags": "10111001000001111011110001100110010111100010001010000010110100100001101012122121121112211211112112221122221222212121212211221221111211122221121211111111111111111111111111111111", "positions_angstrom": [[6.884, 9.75, 13.126], [4.267, 9.809, 9.043], [2.518, 1.6, 11.952], [1.494, 7.44, 15.534], [1.004, 2.039, 12.414], [1.011, 0.326, 6.996], [6.202, 9.382, 7.122], [7.899, 0.131, 12.196], [4.406, 6.244, 7.464], [1.91, 1.123, 5.894], [3.037, 5.492, 7.855], [6.726, 3.792, 5.435], [10.164, 8.204, 6.883], [1.197, 6.524, 10.186], [9.149, 0.867, 12.922], [2.906, 0.257, 12.788], [8.314, 3.525, 11.7], [7.624, 4.59, 7.853], [2.453, 9.149, 10.767], [6.022, 7.234, 13.944], [3.578, 2.804, 12.226], [2.629, 1.173, 10.373], [8.337, 10.475, 8.113], [10.288, 6.881, 9.424], [7.386, 8.302, 9.161], [1.753, 4.038, 9.574], [8.56, 9.56, 11.169], [5.408, 3.419, 7.716], [9.9, 5.67, 8.418], [3.019, 9.215, 12.302], [6.059, 8.379, 12.789], [10.489, 1.35, 7.701], [3.357, 1.663, 6.421], [2.073, 5.247, 10.625], [8.288, 2.269, 6.781], [2.011, 4.877, 12.249], [3.746, 5.199, 10.731], [3.315, 5.67, 16.938], [7.998, 8.142, 10.634], [9.252, 4.658, 5.931], [2.946, 2.609, 7.702], [0.332, 9.541, 6.27], [4.55, 8.742, 12.376], [2.288, 4.052, 8.03], [7.985, 3.82, 6.462], [8.599, 2.178, 9.417], [7.577, 2.578, 10.596], [4.647, 9.438, 7.502], [2.784, 10.246, 9.592], [0.233, 6.815, 6.248], [1.908, 10.267, 8.22], [6.268, 4.406, 8.706], [8.918, 1.454, 8.019], [4.84, 5.424, 6.098], [6.043, 5.616, 13.982], [10.433, 8.205, 8.497], [5.162, 7.673, 16.966], [6.414, 3.582, 10.074], [7.622, 9.087, 7.776], [7.538, 5.075, 13.511], [4.16, 0.255, 6.648], [5.475, 5.844, 8.673], [10.256, 1.932, 13.434], [4.175, 7.852, 7.254], [10.364, 5.351, 6.886], [8.543, 8.26, 6.723], [1.026, 4.237, 7.029], [3.626, 4.431, 12.197], [6.798, 7.621, 11.566], [4.233, 2.712, 5.504], [7.065, 1.22, 11.3], [5.255, 3.833, 6.12], [4.425, 3.39, 22.496], [8.319, 0.079, 26.578], [11.358, 7.058, 21.012], [8.322, 3.578, 26.588], [3.068, 0.077, 26.579], [10.803, 0.226, 19.435], [4.364, 8.819, 26.21], [9.824, 0.259, 22.495], [8.623, 1.877, 22.554], [11.089, 1.826, 24.819], [7.231, 0.078, 23.0], [4.777, 1.901, 17.341], [2.145, 8.568, 20.907], [10.761, 7.078, 26.631], [8.367, 5.325, 24.627], [6.001, 3.674, 21.262], [7.192, 3.499, 22.979], [8.364, 8.828, 24.621], [8.695, 5.457, 22.472], [2.098, 2.103, 20.724], [2.029, 5.301, 20.938], [7.272, 7.098, 22.893], [8.368, 1.835, 24.625], [4.482, 0.438, 22.176], [11.116, 3.741, 21.232], [3.116, 5.323, 24.627], [4.366, 1.822, 26.212], [8.32, 7.08, 26.58], [3.36, 5.338, 22.473], [10.027, 5.373, 20.918], [9.616, 8.825, 26.205], [5.836, 8.821, 24.819], [1.702, 0.076, 25.105], [9.616, 1.824, 26.209], [9.854, 7.315, 22.501], [9.616, 5.325, 26.212], [4.365, 5.32, 26.214], [1.701, 7.075, 25.106], [5.509, 7.072, 26.637], [6.084, -0.004, 21.134], [5.514, 3.571, 26.639], [4.479, 7.056, 22.734], [6.95, 7.073, 25.109], [1.954, 7.004, 22.922], [5.838, 5.323, 24.826], [6.016, 6.944, 21.272], [3.068, 7.072, 26.582], [1.705, 3.576, 25.109], [4.831, 5.349, 21.0], [3.347, 8.828, 22.392], [10.761, 0.073, 26.63], [11.088, 8.827, 24.813], [9.612, 7.195, 17.028], [5.509, 0.067, 26.632], [3.118, 1.832, 24.626], [7.326, 5.234, 21.057], [1.888, 3.557, 22.936], [5.193, 2.755, 19.699], [8.904, 9.07, 22.713], [6.955, 3.575, 25.113], [0.281, 1.494, 14.911], [3.081, 1.785, 22.577], [7.403, 1.731, 20.931], [5.841, 1.825, 24.825], [3.114, 8.824, 24.623], [10.764, 3.574, 26.633], [6.95, 0.073, 25.107], [9.595, 1.318, 17.202], [8.761, 1.333, 19.028], [3.072, 3.575, 26.587], [2.118, 0.045, 23.024], [11.089, 5.326, 24.823], [7.022, 2.623, 13.756], [10.307, 7.399, 13.637], [9.738, 8.059, 19.937], [5.646, 5.416, 18.412], [1.809, 1.036, 19.23], [3.049, -0.048, 19.05], [8.865, 9.726, 15.696], [0.703, 9.606, 14.546], [5.093, 8.747, 21.062], [5.842, 5.245, 15.565], [7.257, 7.519, 19.446], [2.206, 8.17, 13.265], [7.816, 9.22, 21.01], [5.757, 0.423, 19.224], [8.341, 8.555, 19.63], [5.655, 1.828, 18.505], [4.971, 6.013, 16.994], [9.859, 2.509, 20.228], [0.568, 4.97, 16.782], [9.748, 3.587, 22.713], [11.188, 6.625, 17.024], [1.719, 2.032, 17.893], [9.178, 7.054, 10.564], [7.998, 3.583, 13.25], [11.793, 6.898, 18.622], [10.221, 0.105, 16.023], [9.483, 3.378, 13.758], [8.35, 9.801, 18.74], [7.169, 2.215, 18.251], [4.788, 4.978, 13.18], [0.919, 8.145, 14.184], [0.715, 9.731, 17.064]]}, "run_times": ["melt and quench of 2 cells with the learned potential PET-MAD, 64 runs (176 atoms): 3,109 to 8,227 s each on 4 vCPUs (AMD EPYC, Intel Xeon).", "r²SCAN relaxation, 126 runs (176 atoms): 161 to 2,006 s each on 16 vCPUs (AMD EPYC, Intel Xeon).", "HSE06 single point, 3 runs (176 atoms): 823 to 1,023 s each on 16 vCPUs (AMD EPYC)."]}